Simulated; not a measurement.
{"series": "dissociative adsorption, as the face changes (reaction: H₂(g) → H* + H*; crystal: GaN; cover of the other sites: none)", "what_changes": "the face", "about": "These values are gathered from the members' own records, and the series may have further members that aren't given here. A pair of members is compared in the methods that have both. The methods disagree on it if two put it in opposite orders, each by more than any stated margin, and it's otherwise too close to tell if one is within that margin. Signs are counted likewise. A percentage is null where the mean size is within the margin. Agreement between methods doesn't show that they're right.", "quantities": [{"quantity": "the barrier from the lowest earlier minimum on the surface to the saddle, in eV", "methods_and_checks": ["Plane-wave PAW DFT on slabs in the DFT code, with no zero-point terms. A learned potential proposed the structures, r²SCAN+rVV10 converged them, and any other method is a single point on those. This sort of step missed our check against measurements. Against 3 measured activation energies of hydrides' and HCl's sticking on Si(001) and Ge(001), with zero-point terms added and the lowest of our mechanisms for each, r²SCAN+rVV10 was off by 0.33 eV on average (98% of their mean size), and too low in each. On the same structures the error was 0.26 eV (77%) in HSE06-D3(BJ), 0.21 eV (62%) in rev-vdW-DF2, 0.19 eV (57%) in RPBE. An apparent activation energy of sticking is only a rough measure of the saddle's energy from the gas. RPBE has no dispersion term, so can put a state that dispersion binds, as it does a large adsorbed molecule, far too high. The methods' agreement is therefore also counted without it."], "members": [{"member": "(000-1)-2×2 with metal adatoms, at an adatom and the nearest rest atom (bare Ga and bare N)", "r²SCAN+rVV10": 0.3, "HSE06-D3(BJ)": 0.31, "rev-vdW-DF2": 0.29, "RPBE": 0.39}, {"member": "(0001)-2×2 with metal adatoms, at an adatom and the nearest rest atom (bare Ga and bare Ga)", "r²SCAN+rVV10": 0.32, "HSE06-D3(BJ)": 0.38, "rev-vdW-DF2": 0.34, "RPBE": 0.39}], "agreement": {"margin": 0.03, "all methods but RPBE": {"on_each_member's_sign": {"agree": 2, "disagree": 0}, "on_each_pair's_order": {"agree": 0, "disagree": 0, "too_close_to_tell": 1}}, "all methods": {"on_each_member's_sign": {"agree": 2, "disagree": 0}, "on_each_pair's_order": {"agree": 0, "disagree": 0, "too_close_to_tell": 1}}, "HSE06-D3(BJ) against r²SCAN+rVV10": {"on_each_member's_sign": {"agree": 2, "disagree": 0}, "on_each_pair's_order": {"agree": 0, "disagree": 0, "too_close_to_tell": 1}, "mean_difference": 0.035, "mean_absolute_difference_as_percent_of_the_mean_size": 11.3, "mean_absolute_difference_in_changes_between_members_as_percent_of_their_mean_size": null}, "rev-vdW-DF2 against r²SCAN+rVV10": {"on_each_member's_sign": {"agree": 2, "disagree": 0}, "on_each_pair's_order": {"agree": 0, "disagree": 0, "too_close_to_tell": 1}, "mean_difference": 0.005, "mean_absolute_difference_as_percent_of_the_mean_size": 4.8, "mean_absolute_difference_in_changes_between_members_as_percent_of_their_mean_size": null}, "RPBE against r²SCAN+rVV10": {"on_each_member's_sign": {"agree": 2, "disagree": 0}, "on_each_pair's_order": {"agree": 0, "disagree": 0, "too_close_to_tell": 1}, "mean_difference": 0.08, "mean_absolute_difference_as_percent_of_the_mean_size": 25.8, "mean_absolute_difference_in_changes_between_members_as_percent_of_their_mean_size": null}}}, {"quantity": "the largest rise on the whole way from the reactants to the products, any desorption included, in eV", "methods_and_checks": ["Plane-wave PAW DFT on slabs in the DFT code, with no zero-point terms. A learned potential proposed the structures, r²SCAN+rVV10 converged them, and any other method is a single point on those. This sort of step missed our check against measurements. Against 3 measured activation energies of hydrides' and HCl's sticking on Si(001) and Ge(001), with zero-point terms added and the lowest of our mechanisms for each, r²SCAN+rVV10 was off by 0.33 eV on average (98% of their mean size), and too low in each. On the same structures the error was 0.26 eV (77%) in HSE06-D3(BJ), 0.21 eV (62%) in rev-vdW-DF2, 0.19 eV (57%) in RPBE. An apparent activation energy of sticking is only a rough measure of the saddle's energy from the gas. RPBE has no dispersion term, so can put a state that dispersion binds, as it does a large adsorbed molecule, far too high. The methods' agreement is therefore also counted without it."], "members": [{"member": "(000-1)-2×2 with metal adatoms, at an adatom and the nearest rest atom (bare Ga and bare N)", "r²SCAN+rVV10": 0.3, "HSE06-D3(BJ)": 0.31, "rev-vdW-DF2": 0.29, "RPBE": 0.39}, {"member": "(0001)-2×2 with metal adatoms, at an adatom and the nearest rest atom (bare Ga and bare Ga)", "r²SCAN+rVV10": 0.32, "HSE06-D3(BJ)": 0.38, "rev-vdW-DF2": 0.34, "RPBE": 0.49}], "agreement": {"margin": 0.03, "all methods but RPBE": {"on_each_member's_sign": {"agree": 2, "disagree": 0}, "on_each_pair's_order": {"agree": 0, "disagree": 0, "too_close_to_tell": 1}}, "all methods": {"on_each_member's_sign": {"agree": 2, "disagree": 0}, "on_each_pair's_order": {"agree": 0, "disagree": 0, "too_close_to_tell": 1}}, "HSE06-D3(BJ) against r²SCAN+rVV10": {"on_each_member's_sign": {"agree": 2, "disagree": 0}, "on_each_pair's_order": {"agree": 0, "disagree": 0, "too_close_to_tell": 1}, "mean_difference": 0.035, "mean_absolute_difference_as_percent_of_the_mean_size": 11.3, "mean_absolute_difference_in_changes_between_members_as_percent_of_their_mean_size": null}, "rev-vdW-DF2 against r²SCAN+rVV10": {"on_each_member's_sign": {"agree": 2, "disagree": 0}, "on_each_pair's_order": {"agree": 0, "disagree": 0, "too_close_to_tell": 1}, "mean_difference": 0.005, "mean_absolute_difference_as_percent_of_the_mean_size": 4.8, "mean_absolute_difference_in_changes_between_members_as_percent_of_their_mean_size": null}, "RPBE against r²SCAN+rVV10": {"on_each_member's_sign": {"agree": 2, "disagree": 0}, "on_each_pair's_order": {"agree": 0, "disagree": 0, "too_close_to_tell": 1}, "mean_difference": 0.13, "mean_absolute_difference_as_percent_of_the_mean_size": 41.9, "mean_absolute_difference_in_changes_between_members_as_percent_of_their_mean_size": null}}}, {"quantity": "the saddle's energy from the gas, in eV", "methods_and_checks": ["Plane-wave PAW DFT on slabs in the DFT code, with no zero-point terms. A learned potential proposed the structures, r²SCAN+rVV10 converged them, and any other method is a single point on those. This sort of step missed our check against measurements. Against 3 measured activation energies of hydrides' and HCl's sticking on Si(001) and Ge(001), with zero-point terms added and the lowest of our mechanisms for each, r²SCAN+rVV10 was off by 0.33 eV on average (98% of their mean size), and too low in each. On the same structures the error was 0.26 eV (77%) in HSE06-D3(BJ), 0.21 eV (62%) in rev-vdW-DF2, 0.19 eV (57%) in RPBE. An apparent activation energy of sticking is only a rough measure of the saddle's energy from the gas. RPBE has no dispersion term, so can put a state that dispersion binds, as it does a large adsorbed molecule, far too high. The methods' agreement is therefore also counted without it."], "members": [{"member": "(000-1)-2×2 with metal adatoms, at an adatom and the nearest rest atom (bare Ga and bare N)", "r²SCAN+rVV10": 0.2, "HSE06-D3(BJ)": 0.17, "rev-vdW-DF2": 0.2, "RPBE": 0.4}, {"member": "(0001)-2×2 with metal adatoms, at an adatom and the nearest rest atom (bare Ga and bare Ga)", "r²SCAN+rVV10": 0.11, "HSE06-D3(BJ)": 0.14, "rev-vdW-DF2": 0.22, "RPBE": 0.49}], "agreement": {"margin": 0.03, "all methods but RPBE": {"on_each_member's_sign": {"agree": 2, "disagree": 0}, "on_each_pair's_order": {"agree": 0, "disagree": 0, "too_close_to_tell": 1}}, "all methods": {"on_each_member's_sign": {"agree": 2, "disagree": 0}, "on_each_pair's_order": {"agree": 0, "disagree": 1}}, "HSE06-D3(BJ) against r²SCAN+rVV10": {"on_each_member's_sign": {"agree": 2, "disagree": 0}, "on_each_pair's_order": {"agree": 0, "disagree": 0, "too_close_to_tell": 1}, "mean_difference": 0.0, "mean_absolute_difference_as_percent_of_the_mean_size": 19.4, "mean_absolute_difference_in_changes_between_members_as_percent_of_their_mean_size": 66.7}, "rev-vdW-DF2 against r²SCAN+rVV10": {"on_each_member's_sign": {"agree": 2, "disagree": 0}, "on_each_pair's_order": {"agree": 0, "disagree": 0, "too_close_to_tell": 1}, "mean_difference": 0.055, "mean_absolute_difference_as_percent_of_the_mean_size": 35.5, "mean_absolute_difference_in_changes_between_members_as_percent_of_their_mean_size": 122.2}, "RPBE against r²SCAN+rVV10": {"on_each_member's_sign": {"agree": 2, "disagree": 0}, "on_each_pair's_order": {"agree": 0, "disagree": 1}, "mean_difference": 0.29, "mean_absolute_difference_as_percent_of_the_mean_size": 187.1, "mean_absolute_difference_in_changes_between_members_as_percent_of_their_mean_size": 200.0}}}, {"quantity": "the adsorption energy, in eV", "methods_and_checks": ["Plane-wave PAW DFT on slabs in the DFT code, with no zero-point terms. A learned potential proposed the structures, r²SCAN+rVV10 converged them, and any other method is a single point on those. This sort of step missed our check against measurements. Against 3 measured activation energies of hydrides' and HCl's sticking on Si(001) and Ge(001), with zero-point terms added and the lowest of our mechanisms for each, r²SCAN+rVV10 was off by 0.33 eV on average (98% of their mean size), and too low in each. On the same structures the error was 0.26 eV (77%) in HSE06-D3(BJ), 0.21 eV (62%) in rev-vdW-DF2, 0.19 eV (57%) in RPBE. An apparent activation energy of sticking is only a rough measure of the saddle's energy from the gas. RPBE has no dispersion term, so can put a state that dispersion binds, as it does a large adsorbed molecule, far too high. The methods' agreement is therefore also counted without it."], "members": [{"member": "(000-1)-2×2 with metal adatoms, at an adatom and the nearest rest atom (bare Ga and bare N)", "r²SCAN+rVV10": -0.1, "HSE06-D3(BJ)": -0.14, "rev-vdW-DF2": -0.09, "RPBE": 0.01}, {"member": "(0001)-2×2 with metal adatoms, at an adatom and the nearest rest atom (bare Ga and bare Ga)", "r²SCAN+rVV10": -0.21, "HSE06-D3(BJ)": -0.24, "rev-vdW-DF2": -0.11, "RPBE": 0.1}], "agreement": {"margin": 0.03, "all methods but RPBE": {"on_each_member's_sign": {"agree": 2, "disagree": 0}, "on_each_pair's_order": {"agree": 0, "disagree": 0, "too_close_to_tell": 1}}, "all methods": {"on_each_member's_sign": {"agree": 0, "disagree": 1, "too_close_to_tell": 1}, "on_each_pair's_order": {"agree": 0, "disagree": 1}}, "HSE06-D3(BJ) against r²SCAN+rVV10": {"on_each_member's_sign": {"agree": 2, "disagree": 0}, "on_each_pair's_order": {"agree": 1, "disagree": 0}, "mean_difference": -0.035, "mean_absolute_difference_as_percent_of_the_mean_size": 22.6, "mean_absolute_difference_in_changes_between_members_as_percent_of_their_mean_size": 9.1}, "rev-vdW-DF2 against r²SCAN+rVV10": {"on_each_member's_sign": {"agree": 2, "disagree": 0}, "on_each_pair's_order": {"agree": 0, "disagree": 0, "too_close_to_tell": 1}, "mean_difference": 0.055, "mean_absolute_difference_as_percent_of_the_mean_size": 35.5, "mean_absolute_difference_in_changes_between_members_as_percent_of_their_mean_size": 81.8}, "RPBE against r²SCAN+rVV10": {"on_each_member's_sign": {"agree": 0, "disagree": 1, "too_close_to_tell": 1}, "on_each_pair's_order": {"agree": 0, "disagree": 1}, "mean_difference": 0.21, "mean_absolute_difference_as_percent_of_the_mean_size": 135.5, "mean_absolute_difference_in_changes_between_members_as_percent_of_their_mean_size": 181.8}}}, {"quantity": "the reaction energy, in eV", "methods_and_checks": ["Plane-wave PAW DFT on slabs in the DFT code, with no zero-point terms. A learned potential proposed the structures, r²SCAN+rVV10 converged them, and any other method is a single point on those. This sort of step missed our check against measurements. Against 3 measured activation energies of hydrides' and HCl's sticking on Si(001) and Ge(001), with zero-point terms added and the lowest of our mechanisms for each, r²SCAN+rVV10 was off by 0.33 eV on average (98% of their mean size), and too low in each. On the same structures the error was 0.26 eV (77%) in HSE06-D3(BJ), 0.21 eV (62%) in rev-vdW-DF2, 0.19 eV (57%) in RPBE. An apparent activation energy of sticking is only a rough measure of the saddle's energy from the gas. RPBE has no dispersion term, so can put a state that dispersion binds, as it does a large adsorbed molecule, far too high. The methods' agreement is therefore also counted without it."], "members": [{"member": "(000-1)-2×2 with metal adatoms, at an adatom and the nearest rest atom (bare Ga and bare N)", "r²SCAN+rVV10": -2.86, "HSE06-D3(BJ)": -3.08, "rev-vdW-DF2": -2.61, "RPBE": -2.53}, {"member": "(0001)-2×2 with metal adatoms, at an adatom and the nearest rest atom (bare Ga and bare Ga)", "r²SCAN+rVV10": -1.28, "HSE06-D3(BJ)": -1.31, "rev-vdW-DF2": -1.08, "RPBE": -0.8}], "agreement": {"margin": 0.03, "all methods but RPBE": {"on_each_member's_sign": {"agree": 2, "disagree": 0}, "on_each_pair's_order": {"agree": 1, "disagree": 0}}, "all methods": {"on_each_member's_sign": {"agree": 2, "disagree": 0}, "on_each_pair's_order": {"agree": 1, "disagree": 0}}, "HSE06-D3(BJ) against r²SCAN+rVV10": {"on_each_member's_sign": {"agree": 2, "disagree": 0}, "on_each_pair's_order": {"agree": 1, "disagree": 0}, "mean_difference": -0.125, "mean_absolute_difference_as_percent_of_the_mean_size": 6.0, "mean_absolute_difference_in_changes_between_members_as_percent_of_their_mean_size": 12.0}, "rev-vdW-DF2 against r²SCAN+rVV10": {"on_each_member's_sign": {"agree": 2, "disagree": 0}, "on_each_pair's_order": {"agree": 1, "disagree": 0}, "mean_difference": 0.225, "mean_absolute_difference_as_percent_of_the_mean_size": 10.9, "mean_absolute_difference_in_changes_between_members_as_percent_of_their_mean_size": 3.2}, "RPBE against r²SCAN+rVV10": {"on_each_member's_sign": {"agree": 2, "disagree": 0}, "on_each_pair's_order": {"agree": 1, "disagree": 0}, "mean_difference": 0.405, "mean_absolute_difference_as_percent_of_the_mean_size": 19.6, "mean_absolute_difference_in_changes_between_members_as_percent_of_their_mean_size": 9.5}}}]}